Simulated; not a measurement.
{"formula": "Na2PdH4", "space_group": "I4/mmm", "property": "band gap under pressure", "method": {"name": "r²SCAN, from cells of slightly less and more volume with the shape and atoms relaxed, at 0 K", "program": "dft", "known_error": "In our tests of r²SCAN on nine mostly stiff crystals without moments, the gap's dE/d ln V was on average 1.0 eV from the measured one and its dE/dP 7 meV per GPa, though a soft crystal's error per GPa can be many times that."}, "notes": ["The remaining notes are on the crystal's structure and ground state.", "The gap in r²SCAN is typically 20 to 30% too narrow, by our tests."], "caution": "Some of these results are doubtful; see the notes after them.", "structure": {"cell": {"a": 5.274, "c": 6.511}, "sites": [["Na", "4d", 0, 0.5, 0.25], ["Pd", "2a", 0, 0, 0], ["H", "8h", 0.22, 0.22, 0]], "relaxed_in": "r²SCAN", "starting_structure": "a calculated one from the Materials Project"}, "values": {"gap_slope_with_pressure_meV_per_GPa": -34.1, "gap_slope_with_log_volume_eV": 0.81, "least_direct_gap_slope_with_log_volume_eV": -0.1, "hydrostatic_bulk_modulus_GPa": 23.6}, "ground_state": {"method": "r²SCAN", "program": "dft", "energy_above_hull_meV_per_atom": 0, "band_gap_eV": 2.53, "magnetic_order": "none"}, "notes_on_the_results": {"notes": ["With 2% less and more volume (steps of 0.02 in ln V), and the shape and atoms relaxed, the pressure changes by +0.50 and −0.45 GPa, which is a bulk modulus of 23.6 GPa. Each 1% of volume changes a by 0.33% and c by 0.33%.", "The r²SCAN gap changes by −16 meV when squeezed and by +16 meV when stretched, so dE/d ln V is 0.81 eV and dE/dP is −34.1 meV per GPa.", "The least direct gap changes by +2 meV when squeezed and by −2 meV when stretched, so its dE/d ln V is −0.10 eV and its dE/dP is 4.3 meV per GPa.", "A slope of under 1 eV in the volume is within the method's error, so even its sign is unsure."]}, "run_times": {"this_property": ["r²SCAN relaxation in a fixed cell, 5 runs (7 atoms, 432 k-points): from 5 s (1 step) to 10 s (2 steps) on 4 vCPUs (AMD EPYC), summing to 37 s.", "r²SCAN single point with band energies, 3 runs (7 atoms, 5×5×5 k-mesh, bands at 37 k-points): 6 to 7 s each on 4 vCPUs (AMD EPYC), summing to 20 s.", "Together these used 3.8 vCPU-minutes."]}}